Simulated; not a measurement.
{"material": "ZrN on CdS(0001)", "family": "semiconductors under one contact", "design": {"semiconductor": "CdS", "face": "(0001)", "contact": "ZrN"}, "name": "ZrN on CdS(0001)", "semiconductor": "CdS", "semiconductor_face": "(0001)", "contact": "ZrN", "contact_structure": "rock salt", "contact_space_group": "Fm-3m", "spin": "none, so any magnetic order is left out", "terminating_element": null, "segregated_element": null, "method": "Periodic cells of alternating semiconductor and contact, each with two interfaces and its own orientation of the contact, which takes the strain. The learned potential PET-MAD chose each cell's endings and arrangement. Our DFT code then relaxed all but the semiconductor's middle in r²SCAN (PAW, 480 eV). A barrier joins r²SCAN's Fermi level to the bulk's HSE06 band edges through the electrostatic potential in that middle, with spin–orbit coupling in the valence edge. It is the named face's, and the interface energy is the mean of that face's and the opposite one's. The interface energy is against the bulk semiconductor and the strained contact, whose strain energy is the learned potential's, at the chemical potentials given, which are in the middle of any range that is left free, and against the pure element for any added atoms. That with no reservoir has each cell at the potentials that favour it least, of those that the two crystals allow. A relaxation has settled once its forces are under 0.12 eV/Å and the next step promises under 0.03 eV, or once they are under 0.35 eV/Å and two steps have gained under 0.03 eV.", "check_against_measurements": {"summary": "The calculated electron barriers were compared with 84 published values, for cleanly laid metals and a few silicides on 16 semiconductors, and their difference between two semiconductors under one contact was 0.42 eV off (root mean square), or 0.38 eV without two partly finished cases. Diamond, SiC, GaN and ZnO were then set aside, as their barriers had been 0.6 to 1.2 eV off in separate checks of changing the contact, and on the other eleven it was 0.30 eV off, against 0.58 eV for predicting none, with barriers that were 0.16 eV too low on average, and nearly 0.4 eV on ZnS, ZnTe and CdTe. The difference between two contacts on one III–V crystal was worse than predicting none, and so was that between two nitrides or other such compounds on Si or Ge. On Ge, counting a later comparison, six of the seven contacts that were calculated under 0.35 eV measure 0.49 to 0.60. The ordered alloys, InAs, GaSb, AlSb, AlP, BP, BAs, BeTe, CdSe, the polar faces of CdS, compound contacts on any of these but Si and Ge, hole barriers, interface energies and the effect of changing the face are unchecked.", "properties": {"electron barrier": {"bar": "missed, with an error in a change of 0.42 eV, against a bar of 0.40 and 1.50 for predicting no change, once two partly finished cases are counted", "least_change_taken_as_resolved": "0.45 eV"}}, "failed": {"a barrier's change between two contacts on one III–V crystal": "an error in a change of 0.22 eV, against a bar of 0.40 and 0.17 for predicting no change", "a barrier's change between two nitrides or other such compounds on Si or Ge": "an error in a change of 0.36 eV, against a bar of 0.40 and 0.26 for predicting no change"}}, "notes": ["on this polar face the barrier is rough, as the potential's slope in the semiconductor's middle is followed in a straight line to the face", "every interface is clean and at 0 K; the search lets the outer 3 to 4 Å of each crystal mix, which for a reactive metal can take up most or all of the contact, as that may be only 11 Å thick", "the search is short and can miss the lowest arrangement, and the barriers have no image lowering or band bending", "the k-mesh is shifted to leave out the zone's centre, so states at a band's very edge aren't sampled; a negative barrier means that the Fermi level lies in the band, and its size is rough", "VASP supplied the band edges' small steps from the k-mesh to the true extrema, and the spin–orbit shift", "the search could add or remove outer atoms, so the element that meets the contact needn't be the one that usually ends this face"], "caution": "Some of these results are doubtful; see the notes after them.", "electron_barrier_eV": 0.27, "hole_barrier_eV": 1.89, "hse06_band_gap_eV": 2.16, "interface_energy_J_per_m2": 0.51, "interface_energy_with_no_reservoir_J_per_m2": 2.58, "values_are": "means over the cells", "cells_without_a_result": 0, "barrier_standard_error_eV": 0.1, "barrier_standard_error_is": "from the 0.14 eV by which such a contact's cells usually scatter", "chemical_potentials_against_the_elements_eV": {"Cd": -0.81, "S": -0.81, "Zr": -1.94, "N": -1.94}, "cells": [{"contact_face": "(111)", "contact_strains_percent": [-1.8, -1.8], "area_angstrom2": 105.4, "formula": "Cd49N60S58Zr68", "electron_barrier_eV": 0.25, "hole_barrier_eV": 1.91, "interface_energy_J_per_m2": 0.52, "rough_electron_barrier_at_the_opposite_face_eV": -0.42, "k_mesh": [4, 4, 1], "largest_force_eV_per_angstrom": 0.059, "relaxation_settled": true, "thickest_mixed_layer_angstrom": 0.0, "contact_atoms": 128, "contact_atoms_over_3.6_angstrom_from_the_semiconductors": 92, "structure_from_the_learned_potential": {"lattice_angstrom": [[-2.085, 10.835, 0.0], [-8.341, -7.223, 0.0], [-0.087, 4.688, 40.403]], "species": ["Zr", "Zr", "Zr", "Zr", "Zr", "Zr", "Zr", "Zr", "Zr", "Zr", "Zr", "Zr", "N", "N", "N", "N", "N", "N", "N", "N", "N", "N", "N", "N", "Zr", "Zr", "Zr", "Zr", "Zr", "Zr", "Zr", "Zr", "Zr", "Zr", "Zr", "Zr", "S", "S", "S", "S", "S", "S", "S", "S", "Cd", "Cd", "Cd", "Cd", "Cd", "Cd", "Cd", "S", "S", "S", "S", "S", "S", "S", "Cd", "Cd", "Cd", "Cd", "Cd", "Cd", "Cd", "S", "S", "S", "S", "S", "S", "S", "Cd", "Cd", "Cd", "Cd", "Cd", "Cd", "Cd", "S", "S", "S", "S", "S", "S", "S", "Cd", "Cd", "Cd", "Cd", "Cd", "Cd", "Cd", "S", "S", "S", "S", "S", "S", "S", "Cd", "Cd", "Cd", "Cd", "Cd", "Cd", "Cd", "S", "S", "S", "S", "S", "S", "S", "Cd", "Cd", "Cd", "Cd", "Cd", "Cd", "Cd", "S", "S", "S", "S", "S", "S", "S", "Cd", "Cd", "Cd", "Cd", "Cd", "Cd", "Cd", "S", "S", "S", "S", "S", "S", "S", "S", "Zr", "Zr", "Zr", "Zr", "Zr", "Zr", "Zr", "Zr", "N", "N", "N", "N", "N", "N", "N", "N", "N", "N", "N", "N", "Zr", "Zr", "Zr", "Zr", "Zr", "Zr", "Zr", "Zr", "Zr", "Zr", "Zr", "Zr", "N", "N", "N", "N", "N", "N", "N", "N", "N", "N", "N", "N", "Zr", "Zr", "Zr", "Zr", "Zr", "Zr", "Zr", "Zr", "Zr", "Zr", "Zr", "Zr", "N", "N", "N", "N", "N", "N", "N", "N", "N", "N", "N", "N", "Zr", "Zr", "Zr", "Zr", "Zr", "Zr", "Zr", "Zr", "Zr", "Zr", "Zr", "Zr", "N", "N", "N", "N", "N", "N", "N", "N", "N", "N", "N", "N"], "cartesian_positions_angstrom": [[-7.676, -1.687, -16.881], [-4.56, 7.349, -16.877], [-3.525, 1.94, -16.884], [-8.725, -4.706, -16.885], [-1.432, -0.478, -16.88], [-2.46, 4.929, -16.878], [-5.612, 4.34, -16.87], [-4.561, -1.07, -16.869], [-9.764, 0.719, -16.866], [-5.594, -4.093, -16.863], [-6.656, 1.339, -16.857], [-8.739, 3.725, -16.854], [-1.781, 1.325, -15.56], [-2.806, 6.737, -15.556], [-5.935, -2.285, -15.552], [-9.052, -2.907, -15.557], [-2.828, -1.683, -15.551], [-4.916, 0.753, -15.548], [-3.868, 3.743, -15.548], [-5.933, 6.152, -15.532], [-10.131, 2.512, -15.533], [-8.032, 0.106, -15.53], [-7.001, -5.314, -15.532], [-7.008, 3.152, -15.52], [-4.19, 5.54, -14.276], [-3.176, 0.158, -14.273], [-7.335, -3.502, -14.263], [-2.115, 3.105, -14.264], [-3.177, 8.536, -14.256], [-6.289, -0.478, -14.243], [-4.213, -2.87, -14.232], [-9.408, -1.105, -14.235], [-5.252, 2.563, -14.215], [-7.344, 4.951, -14.217], [-8.395, -6.518, -14.201], [-8.401, 1.924, -14.19], [-7.628, -1.748, -12.436], [-1.566, 7.864, -12.433], [-8.705, -4.621, -12.437], [-3.48, 1.945, -12.43], [-5.548, 4.589, -12.419], [-1.634, -0.637, -12.428], [-8.64, 3.753, -12.418], [-6.629, 1.248, -12.41], [-4.602, 7.35, -11.715], [-4.407, -0.997, -11.707], [-2.343, 4.669, -11.708], [-5.648, -3.84, -11.693], [-0.136, 0.638, -10.832], [-5.318, 2.657, -10.74], [-8.171, 0.082, -10.713], [-4.232, -0.035, -9.199], [-2.126, 3.716, -9.158], [-4.216, 7.248, -9.134], [-6.225, -3.668, -9.125], [-6.183, 3.56, -8.646], [-0.094, 0.098, -8.506], [-8.351, -0.037, -8.363], [-2.248, -1.26, -8.057], [-6.248, 6.078, -8.058], [-6.111, -1.322, -8.028], [-8.37, -4.55, -8.025], [-2.285, 5.99, -8.015], [-8.36, 2.489, -7.986], [-3.966, 2.321, -7.981], [-8.341, -4.816, -5.5], [-2.085, 6.019, -5.5], [-6.256, -1.204, -5.5], [-8.341, 2.408, -5.5], [-2.085, -1.204, -5.5], [-4.17, 2.408, -5.5], [-6.256, 6.019, -5.5], [-6.256, -3.612, -4.666], [-8.341, 0.0, -4.666], [-4.17, 0.0, -4.666], [-6.256, 3.612, -4.666], [0.0, 0.0, -4.666], [-2.085, 3.612, -4.666], [-4.17, 7.223, -4.666], [-6.256, -3.612, -2.112], [-8.341, 0.0, -2.112], [-4.17, 0.0, -2.112], [-6.256, 3.612, -2.112], [0.0, 0.0, -2.112], [-2.085, 3.612, -2.112], [-4.17, 7.223, -2.112], [-8.341, -4.816, -1.277], [-2.085, 6.019, -1.277], [-6.256, -1.204, -1.277], [-8.341, 2.408, -1.277], [-2.085, -1.204, -1.277], [-4.17, 2.408, -1.277], [-6.256, 6.019, -1.277], [-8.341, -4.816, 1.277], [-2.085, 6.019, 1.277], [-6.256, -1.204, 1.277], [-8.341, 2.408, 1.277], [-2.085, -1.204, 1.277], [-4.17, 2.408, 1.277], [-6.256, 6.019, 1.277], [-6.256, -3.612, 2.112], [-8.341, 0.0, 2.112], [-4.17, 0.0, 2.112], [-6.256, 3.612, 2.112], [0.0, 0.0, 2.112], [-2.085, 3.612, 2.112], [-4.17, 7.223, 2.112], [-6.256, -3.612, 4.666], [-8.341, 0.0, 4.666], [-4.17, 0.0, 4.666], [-6.256, 3.612, 4.666], [0.0, 0.0, 4.666], [-2.085, 3.612, 4.666], [-4.17, 7.223, 4.666], [-8.341, -4.816, 5.5], [-2.085, 6.019, 5.5], [-6.256, -1.204, 5.5], [-8.341, 2.408, 5.5], [-2.085, -1.204, 5.5], [-4.17, 2.408, 5.5], [-6.256, 6.019, 5.5], [-6.277, -1.229, 8.042], [-2.168, 5.999, 8.044], [-4.11, 2.415, 8.063], [-2.126, -1.161, 8.066], [-6.271, 6.019, 8.07], [-8.253, -4.875, 8.076], [-8.332, 2.506, 8.083], [-8.386, 0.032, 8.523], [-1.991, 3.588, 8.831], [-6.188, 3.635, 8.917], [-4.225, 0.016, 8.867], [-4.219, 7.27, 8.852], [-6.24, -3.61, 8.956], [-0.035, -0.021, 9.054], [-8.681, 0.198, 11.1], [-4.637, 4.058, 11.201], [-0.989, 3.852, 11.262], [-4.746, 0.32, 11.402], [-4.221, 7.377, 11.407], [-5.827, -3.235, 11.496], [-7.903, 4.148, 11.478], [-0.753, -0.045, 11.518], [-6.098, 5.895, 12.491], [-7.674, -5.073, 12.599], [-3.413, -1.556, 12.7], [-9.322, 2.162, 12.75], [-6.826, -0.67, 12.795], [-1.764, 6.09, 12.784], [-5.953, 2.607, 12.832], [-2.792, 3.032, 12.872], [-7.38, 1.264, 13.917], [-8.398, -1.717, 13.986], [-2.133, 7.882, 13.988], [-3.122, 4.819, 14.005], [-1.114, 2.353, 14.088], [-4.268, 1.932, 14.087], [-5.52, 7.27, 14.1], [-5.272, -1.25, 14.121], [-6.284, 4.285, 14.113], [-6.466, -4.38, 14.207], [-2.344, -0.703, 14.213], [-9.528, 3.627, 14.223], [-3.58, 6.635, 15.26], [-6.75, -2.46, 15.314], [-2.585, 1.168, 15.325], [-2.633, 9.584, 15.346], [-5.643, 0.67, 15.365], [-8.726, 0.075, 15.374], [-7.734, 3.022, 15.393], [-1.418, 4.261, 15.389], [-4.544, 3.709, 15.424], [-6.779, 5.991, 15.444], [-7.828, -5.492, 15.527], [-3.692, -1.866, 15.557], [-4.97, 5.467, 16.741], [-3.962, 0.015, 16.766], [-5.068, -3.057, 16.795], [-8.126, 4.779, 16.794], [-9.173, 1.831, 16.732], [-5.99, 2.449, 16.738], [-7.035, -0.615, 16.715], [-8.103, -3.617, 16.774], [-0.886, 0.539, 16.764], [-3.954, 8.385, 16.745], [-1.85, 6.062, 16.688], [-2.85, 3.006, 16.727], [-6.401, -4.225, 18.134], [-7.412, 1.208, 18.081], [-8.466, -1.796, 18.075], [-1.185, 2.406, 18.116], [-2.228, -0.616, 18.117], [-9.516, 3.579, 18.124], [-2.205, 7.815, 18.076], [-3.232, 4.832, 18.08], [-4.289, 1.814, 18.095], [-5.365, -1.2, 18.118], [-5.338, 7.205, 18.123], [-6.364, 4.207, 18.112], [-6.735, 6.01, 19.476], [-5.681, 0.611, 19.458], [-6.742, -2.412, 19.466], [-7.784, -5.439, 19.479], [-2.569, 9.611, 19.464], [-7.762, 3.008, 19.458], [-8.804, 0.006, 19.445], [-1.505, 4.215, 19.452], [-2.562, 1.193, 19.466], [-3.619, -1.816, 19.477], [-3.593, 6.622, 19.456], [-4.623, 3.622, 19.458], [-8.125, -3.619, 20.805], [-9.16, 1.802, 20.791], [-1.861, 6.017, 20.785], [-2.902, 3.008, 20.793], [-3.954, -0.004, 20.805], [-0.829, 0.588, 20.806], [-3.955, 8.42, 20.802], [-4.99, 5.42, 20.798], [-6.03, 2.409, 20.794], [-7.076, -0.603, 20.792], [-5.002, -3.016, 20.816], [-8.122, 4.807, 20.814], [-6.388, -4.22, 22.164], [-7.415, 1.199, 22.158], [-8.464, -1.814, 22.153], [-1.168, 2.397, 22.165], [-2.215, -0.611, 22.17], [-9.508, 3.601, 22.164], [-2.206, 7.817, 22.148], [-3.25, 4.815, 22.153], [-4.296, 1.808, 22.168], [-5.348, -1.208, 22.168], [-5.349, 7.222, 22.167], [-6.377, 4.218, 22.164]]}, "structure_relaxed_in_r2scan": {"lattice_angstrom": [[-2.085, 10.835, 0.0], [-8.341, -7.223, 0.0], [-0.094, 4.68, 40.413]], "species": ["Zr", "Zr", "Zr", "Zr", "Zr", "Zr", "Zr", "Zr", "Zr", "Zr", "Zr", "Zr", "N", "N", "N", "N", "N", "N", "N", "N", "N", "N", "N", "N", "Zr", "Zr", "Zr", "Zr", "Zr", "Zr", "Zr", "Zr", "Zr", "Zr", "Zr", "Zr", "S", "S", "S", "S", "S", "S", "S", "S", "Cd", "Cd", "Cd", "Cd", "Cd", "Cd", "Cd", "S", "S", "S", "S", "S", "S", "S", "Cd", "Cd", "Cd", "Cd", "Cd", "Cd", "Cd", "S", "S", "S", "S", "S", "S", "S", "Cd", "Cd", "Cd", "Cd", "Cd", "Cd", "Cd", "S", "S", "S", "S", "S", "S", "S", "Cd", "Cd", "Cd", "Cd", "Cd", "Cd", "Cd", "S", "S", "S", "S", "S", "S", "S", "Cd", "Cd", "Cd", "Cd", "Cd", "Cd", "Cd", "S", "S", "S", "S", "S", "S", "S", "Cd", "Cd", "Cd", "Cd", "Cd", "Cd", "Cd", "S", "S", "S", "S", "S", "S", "S", "Cd", "Cd", "Cd", "Cd", "Cd", "Cd", "Cd", "S", "S", "S", "S", "S", "S", "S", "S", "Zr", "Zr", "Zr", "Zr", "Zr", "Zr", "Zr", "Zr", "N", "N", "N", "N", "N", "N", "N", "N", "N", "N", "N", "N", "Zr", "Zr", "Zr", "Zr", "Zr", "Zr", "Zr", "Zr", "Zr", "Zr", "Zr", "Zr", "N", "N", "N", "N", "N", "N", "N", "N", "N", "N", "N", "N", "Zr", "Zr", "Zr", "Zr", "Zr", "Zr", "Zr", "Zr", "Zr", "Zr", "Zr", "Zr", "N", "N", "N", "N", "N", "N", "N", "N", "N", "N", "N", "N", "Zr", "Zr", "Zr", "Zr", "Zr", "Zr", "Zr", "Zr", "Zr", "Zr", "Zr", "Zr", "N", "N", "N", "N", "N", "N", "N", "N", "N", "N", "N", "N"], "cartesian_positions_angstrom": [[-7.658, -1.691, -16.914], [-4.56, 7.354, -16.911], [-3.521, 1.959, -16.927], [-8.731, -4.704, -16.924], [-1.447, -0.468, -16.902], [-2.457, 4.94, -16.923], [-5.597, 4.364, -16.902], [-4.56, -1.071, -16.909], [-9.764, 0.721, -16.916], [-5.588, -4.096, -16.898], [-6.651, 1.346, -16.893], [-8.743, 3.731, -16.904], [-1.786, 1.338, -15.632], [-2.803, 6.741, -15.624], [-5.92, -2.285, -15.62], [-9.057, -2.898, -15.646], [-2.84, -1.681, -15.612], [-4.912, 0.756, -15.622], [-3.843, 3.75, -15.626], [-5.935, 6.18, -15.592], [-10.121, 2.516, -15.616], [-8.034, 0.114, -15.623], [-6.992, -5.31, -15.592], [-7.009, 3.158, -15.599], [-4.195, 5.542, -14.329], [-3.178, 0.18, -14.323], [-7.342, -3.499, -14.318], [-2.099, 3.098, -14.302], [-3.165, 8.54, -14.325], [-6.306, -0.475, -14.294], [-4.219, -2.855, -14.267], [-9.37, -1.095, -14.289], [-5.235, 2.598, -14.265], [-7.312, 4.946, -14.278], [-8.402, -6.518, -14.264], [-8.402, 1.917, -14.241], [-7.616, -1.756, -12.472], [-1.573, 7.858, -12.495], [-8.7, -4.635, -12.479], [-3.491, 1.945, -12.463], [-5.547, 4.582, -12.458], [-1.626, -0.638, -12.489], [-8.65, 3.766, -12.479], [-6.625, 1.263, -12.456], [-4.634, 7.342, -11.725], [-4.416, -1.018, -11.717], [-2.343, 4.648, -11.708], [-5.624, -3.816, -11.706], [-0.139, 0.626, -10.882], [-5.31, 2.667, -10.777], [-8.173, 0.088, -10.766], [-4.232, -0.039, -9.168], [-2.137, 3.694, -9.145], [-4.211, 7.23, -9.105], [-6.242, -3.672, -9.099], [-6.191, 3.558, -8.658], [-0.095, 0.087, -8.538], [-8.358, -0.049, -8.39], [-2.241, -1.272, -8.071], [-6.256, 6.071, -8.073], [-6.123, -1.329, -8.041], [-8.381, -4.57, -8.036], [-2.278, 5.971, -8.026], [-8.36, 2.473, -8.004], [-3.989, 2.306, -7.993], [-8.341, -4.816, -5.5], [-2.085, 6.019, -5.5], [-6.256, -1.204, -5.5], [-8.341, 2.408, -5.5], [-2.085, -1.204, -5.5], [-4.17, 2.408, -5.5], [-6.256, 6.019, -5.5], [-6.256, -3.612, -4.666], [-8.341, 0.0, -4.666], [-4.17, 0.0, -4.666], [-6.256, 3.612, -4.666], [0.0, 0.0, -4.666], [-2.085, 3.612, -4.666], [-4.17, 7.223, -4.666], [-6.256, -3.612, -2.112], [-8.341, 0.0, -2.112], [-4.17, 0.0, -2.112], [-6.256, 3.612, -2.112], [0.0, 0.0, -2.112], [-2.085, 3.612, -2.112], [-4.17, 7.223, -2.112], [-8.341, -4.816, -1.277], [-2.085, 6.019, -1.277], [-6.256, -1.204, -1.277], [-8.341, 2.408, -1.277], [-2.085, -1.204, -1.277], [-4.17, 2.408, -1.277], [-6.256, 6.019, -1.277], [-8.341, -4.816, 1.277], [-2.085, 6.019, 1.277], [-6.256, -1.204, 1.277], [-8.341, 2.408, 1.277], [-2.085, -1.204, 1.277], [-4.17, 2.408, 1.277], [-6.256, 6.019, 1.277], [-6.256, -3.612, 2.112], [-8.341, 0.0, 2.112], [-4.17, 0.0, 2.112], [-6.256, 3.612, 2.112], [0.0, 0.0, 2.112], [-2.085, 3.612, 2.112], [-4.17, 7.223, 2.112], [-6.256, -3.612, 4.666], [-8.341, 0.0, 4.666], [-4.17, 0.0, 4.666], [-6.256, 3.612, 4.666], [0.0, 0.0, 4.666], [-2.085, 3.612, 4.666], [-4.17, 7.223, 4.666], [-8.341, -4.816, 5.5], [-2.085, 6.019, 5.5], [-6.256, -1.204, 5.5], [-8.341, 2.408, 5.5], [-2.085, -1.204, 5.5], [-4.17, 2.408, 5.5], [-6.256, 6.019, 5.5], [-6.279, -1.224, 8.028], [-2.159, 6.001, 8.023], [-4.121, 2.435, 8.048], [-2.146, -1.166, 8.05], [-6.269, 6.033, 8.054], [-8.256, -4.886, 8.063], [-8.338, 2.512, 8.067], [-8.382, 0.039, 8.568], [-1.986, 3.591, 8.86], [-6.204, 3.662, 8.971], [-4.235, 0.037, 8.886], [-4.209, 7.266, 8.879], [-6.246, -3.608, 8.984], [-0.06, -0.038, 9.09], [-8.677, 0.221, 11.1], [-4.641, 4.064, 11.206], [-0.985, 3.832, 11.27], [-4.731, 0.332, 11.415], [-4.2, 7.374, 11.421], [-5.846, -3.281, 11.505], [-7.926, 4.121, 11.495], [-0.826, -0.076, 11.531], [-6.068, 5.905, 12.506], [-7.672, -5.077, 12.62], [-3.336, -1.5, 12.679], [-9.334, 2.131, 12.77], [-6.843, -0.665, 12.812], [-1.782, 6.076, 12.78], [-5.96, 2.578, 12.834], [-2.796, 3.006, 12.872], [-7.402, 1.25, 13.907], [-8.42, -1.711, 13.998], [-2.125, 7.881, 14.011], [-3.138, 4.793, 14.0], [-1.114, 2.364, 14.103], [-4.274, 1.932, 14.102], [-5.501, 7.252, 14.096], [-5.26, -1.222, 14.117], [-6.282, 4.28, 14.119], [-6.479, -4.366, 14.222], [-2.335, -0.694, 14.247], [-9.536, 3.626, 14.225], [-3.563, 6.621, 15.259], [-6.75, -2.451, 15.3], [-2.584, 1.173, 15.335], [-2.628, 9.576, 15.361], [-5.634, 0.68, 15.339], [-8.703, 0.095, 15.354], [-7.727, 3.005, 15.374], [-1.388, 4.274, 15.36], [-4.531, 3.721, 15.405], [-6.779, 5.973, 15.432], [-7.831, -5.491, 15.513], [-3.706, -1.861, 15.518], [-4.988, 5.464, 16.742], [-3.961, 0.002, 16.783], [-5.055, -3.062, 16.788], [-8.131, 4.786, 16.798], [-9.172, 1.82, 16.746], [-5.987, 2.453, 16.747], [-7.041, -0.615, 16.728], [-8.104, -3.627, 16.79], [-0.874, 0.536, 16.772], [-3.971, 8.393, 16.752], [-1.838, 6.061, 16.691], [-2.855, 3.016, 16.732], [-6.385, -4.209, 18.12], [-7.421, 1.198, 18.093], [-8.482, -1.817, 18.073], [-1.189, 2.398, 18.112], [-2.206, -0.603, 18.114], [-9.499, 3.58, 18.103], [-2.215, 7.808, 18.078], [-3.26, 4.827, 18.085], [-4.3, 1.798, 18.097], [-5.367, -1.208, 18.114], [-5.325, 7.206, 18.107], [-6.372, 4.203, 18.107], [-6.737, 6.007, 19.438], [-5.684, 0.61, 19.435], [-6.747, -2.409, 19.432], [-7.788, -5.434, 19.435], [-2.562, 9.612, 19.428], [-7.764, 3.003, 19.436], [-8.811, -0.001, 19.412], [-1.516, 4.213, 19.428], [-2.575, 1.198, 19.438], [-3.616, -1.814, 19.436], [-3.591, 6.615, 19.43], [-4.633, 3.598, 19.437], [-8.108, -3.608, 20.771], [-9.165, 1.801, 20.765], [-1.852, 6.023, 20.754], [-2.892, 3.011, 20.761], [-3.952, -0.006, 20.778], [-0.837, 0.579, 20.764], [-3.958, 8.405, 20.76], [-4.987, 5.419, 20.761], [-6.034, 2.406, 20.766], [-7.076, -0.605, 20.756], [-5.01, -3.026, 20.777], [-8.13, 4.802, 20.776], [-6.386, -4.228, 22.147], [-7.415, 1.191, 22.134], [-8.472, -1.817, 22.138], [-1.167, 2.399, 22.138], [-2.212, -0.619, 22.142], [-9.506, 3.599, 22.145], [-2.213, 7.819, 22.119], [-3.257, 4.814, 22.13], [-4.298, 1.809, 22.132], [-5.347, -1.219, 22.144], [-5.357, 7.223, 22.152], [-6.38, 4.218, 22.136]]}}, {"contact_face": "(111)", "contact_strains_percent": [-2.8, -2.8], "area_angstrom2": 60.2, "formula": "Cd26N35S34Zr41", "electron_barrier_eV": 0.3, "hole_barrier_eV": 1.87, "interface_energy_J_per_m2": 0.49, "rough_electron_barrier_at_the_opposite_face_eV": 0.69, "depth_of_the_deepest_atom_whose_bonding_differs_from_the_bulks_angstrom": 4.4, "k_mesh": [4, 4, 1], "largest_force_eV_per_angstrom": 0.051, "relaxation_settled": true, "thickest_mixed_layer_angstrom": 0.0, "contact_atoms": 76, "contact_atoms_over_3.6_angstrom_from_the_semiconductors": 51, "structure_from_the_learned_potential": {"lattice_angstrom": [[8.341, 0.0, 0.0], [-4.17, 7.223, 0.0], [-1.11, -1.134, 40.616]], "species": ["Zr", "Zr", "Zr", "Zr", "Zr", "Zr", "Zr", "N", "N", "N", "N", "N", "N", "N", "Zr", "Zr", "Zr", "Zr", "Zr", "Zr", "S", "S", "S", "S", "Cd", "Cd", "S", "S", "S", "S", "Cd", "Cd", "Cd", "Cd", "S", "S", "S", "S", "Cd", "Cd", "Cd", "Cd", "S", "S", "S", "S", "Cd", "Cd", "Cd", "Cd", "S", "S", "S", "S", "Cd", "Cd", "Cd", "Cd", "S", "S", "S", "S", "Cd", "Cd", "Cd", "Cd", "S", "S", "S", "S", "Cd", "Cd", "Cd", "Cd", "S", "S", "S", "S", "S", "S", "Zr", "Zr", "Zr", "Zr", "Zr", "Zr", "Zr", "N", "N", "N", "N", "N", "N", "N", "Zr", "Zr", "Zr", "Zr", "Zr", "Zr", "Zr", "N", "N", "N", "N", "N", "N", "N", "Zr", "Zr", "Zr", "Zr", "Zr", "Zr", "Zr", "N", "N", "N", "N", "N", "N", "N", "Zr", "Zr", "Zr", "Zr", "Zr", "Zr", "Zr", "N", "N", "N", "N", "N", "N", "N"], "cartesian_positions_angstrom": [[2.928, 5.646, -16.746], [5.218, 3.566, -16.739], [4.669, 0.446, -16.712], [-2.461, 6.597, -16.703], [-0.081, 4.54, -16.67], [2.254, 2.51, -16.649], [-0.668, 1.498, -16.653], [-1.355, 3.198, -15.487], [4.055, 2.169, -15.39], [1.732, 4.257, -15.392], [1.154, 1.098, -15.367], [-0.714, 6.263, -15.351], [6.48, 0.128, -15.335], [4.719, 5.296, -15.272], [1.161, 5.937, -14.175], [3.465, 3.931, -14.093], [-1.768, 4.816, -14.012], [5.824, 1.865, -14.069], [2.91, 0.74, -14.013], [8.32, -0.152, -14.028], [-0.458, 2.559, -12.707], [2.716, 5.611, -12.277], [4.019, 2.322, -12.221], [-2.52, 6.545, -12.212], [0.122, 6.803, -11.43], [-0.996, 1.892, -10.419], [6.359, 3.588, -8.822], [2.203, 3.68, -9.08], [0.095, 7.216, -8.996], [8.331, 0.18, -8.857], [-2.051, 6.082, -8.134], [4.168, 2.484, -8.094], [2.189, 5.967, -8.064], [0.324, 2.643, -7.895], [2.085, 6.019, -5.5], [4.17, 2.408, -5.5], [-2.085, 6.019, -5.5], [0.0, 2.408, -5.5], [0.0, 0.0, -4.666], [-2.085, 3.612, -4.666], [4.17, 0.0, -4.666], [2.085, 3.612, -4.666], [0.0, 0.0, -2.112], [-2.085, 3.612, -2.112], [4.17, 0.0, -2.112], [2.085, 3.612, -2.112], [2.085, 6.019, -1.277], [4.17, 2.408, -1.277], [-2.085, 6.019, -1.277], [0.0, 2.408, -1.277], [2.085, 6.019, 1.277], [4.17, 2.408, 1.277], [-2.085, 6.019, 1.277], [0.0, 2.408, 1.277], [0.0, 0.0, 2.112], [-2.085, 3.612, 2.112], [4.17, 0.0, 2.112], [2.085, 3.612, 2.112], [0.0, 0.0, 4.666], [-2.085, 3.612, 4.666], [4.17, 0.0, 4.666], [2.085, 3.612, 4.666], [2.085, 6.019, 5.5], [4.17, 2.408, 5.5], [-2.085, 6.019, 5.5], [0.0, 2.408, 5.5], [0.002, 2.347, 8.037], [2.135, 6.044, 8.037], [-2.128, 6.043, 8.036], [4.171, 2.407, 8.145], [2.035, 3.621, 8.786], [0.017, 7.174, 8.783], [-2.047, 3.645, 8.782], [4.175, 7.217, 9.103], [1.296, 1.379, 11.282], [4.704, 5.413, 11.282], [6.494, 0.444, 11.283], [-0.572, 6.626, 11.303], [-1.284, 3.426, 11.304], [1.843, 4.408, 11.304], [-1.803, 5.166, 13.004], [0.59, 3.09, 13.004], [4.162, 7.227, 13.007], [1.19, 6.199, 13.007], [2.959, 1.02, 13.101], [3.558, 4.15, 13.101], [5.968, 2.066, 13.101], [-0.006, 4.819, 14.345], [-2.382, 6.897, 14.356], [-0.618, 1.722, 14.357], [2.983, 5.839, 14.358], [4.772, 0.664, 14.377], [5.373, 3.811, 14.377], [2.349, 2.76, 14.377], [4.163, 2.412, 15.701], [-0.6, 6.537, 15.711], [1.776, 4.474, 15.71], [-1.199, 3.448, 15.71], [4.768, 5.514, 15.714], [1.174, 1.384, 15.713], [6.547, 0.338, 15.714], [0.589, 3.101, 17.091], [3.569, 4.134, 17.082], [1.184, 6.194, 17.091], [2.97, 1.036, 17.084], [-1.793, 5.162, 17.091], [4.164, 7.227, 17.095], [5.952, 2.066, 17.084], [2.97, 5.851, 18.46], [-2.39, 6.884, 18.459], [-0.604, 1.724, 18.458], [5.352, 3.787, 18.457], [4.757, 0.69, 18.458], [2.375, 2.756, 18.456], [-0.01, 4.82, 18.458], [1.779, 4.475, 19.812], [4.762, 5.507, 19.814], [6.548, 0.348, 19.814], [4.163, 2.409, 19.813], [-0.601, 6.54, 19.817], [1.184, 1.381, 19.812], [-1.203, 3.44, 19.814], [4.165, 7.225, 21.18], [2.963, 1.036, 21.174], [0.586, 3.102, 21.175], [-1.794, 5.159, 21.176], [5.944, 2.063, 21.177], [3.564, 4.133, 21.169], [1.187, 6.197, 21.176], [2.993, 5.875, 22.534], [-2.395, 6.879, 22.557], [-0.607, 1.72, 22.552], [5.367, 3.767, 22.538], [4.758, 0.695, 22.559], [2.344, 2.753, 22.532], [-0.003, 4.812, 22.549]]}, "structure_relaxed_in_r2scan": {"lattice_angstrom": [[8.341, 0.0, 0.0], [-4.17, 7.223, 0.0], [-1.127, -1.145, 40.577]], "species": ["Zr", "Zr", "Zr", "Zr", "Zr", "Zr", "Zr", "N", "N", "N", "N", "N", "N", "N", "Zr", "Zr", "Zr", "Zr", "Zr", "Zr", "S", "S", "S", "S", "Cd", "Cd", "S", "S", "S", "S", "Cd", "Cd", "Cd", "Cd", "S", "S", "S", "S", "Cd", "Cd", "Cd", "Cd", "S", "S", "S", "S", "Cd", "Cd", "Cd", "Cd", "S", "S", "S", "S", "Cd", "Cd", "Cd", "Cd", "S", "S", "S", "S", "Cd", "Cd", "Cd", "Cd", "S", "S", "S", "S", "Cd", "Cd", "Cd", "Cd", "S", "S", "S", "S", "S", "S", "Zr", "Zr", "Zr", "Zr", "Zr", "Zr", "Zr", "N", "N", "N", "N", "N", "N", "N", "Zr", "Zr", "Zr", "Zr", "Zr", "Zr", "Zr", "N", "N", "N", "N", "N", "N", "N", "Zr", "Zr", "Zr", "Zr", "Zr", "Zr", "Zr", "N", "N", "N", "N", "N", "N", "N", "Zr", "Zr", "Zr", "Zr", "Zr", "Zr", "Zr", "N", "N", "N", "N", "N", "N", "N"], "cartesian_positions_angstrom": [[2.931, 5.679, -16.708], [5.211, 3.589, -16.721], [4.685, 0.462, -16.693], [-2.459, 6.594, -16.688], [-0.072, 4.555, -16.649], [2.257, 2.528, -16.642], [-0.667, 1.506, -16.657], [-1.366, 3.219, -15.498], [4.071, 2.199, -15.386], [1.746, 4.268, -15.405], [1.171, 1.111, -15.389], [-0.704, 6.288, -15.365], [6.472, 0.178, -15.327], [4.728, 5.304, -15.268], [1.169, 5.943, -14.174], [3.468, 3.949, -14.078], [-1.764, 4.874, -14.011], [5.839, 1.905, -14.077], [2.902, 0.77, -14.027], [8.298, -0.118, -14.034], [-0.41, 2.527, -12.749], [2.687, 5.616, -12.255], [4.071, 2.274, -12.224], [-2.566, 6.631, -12.198], [0.06, 6.665, -11.437], [-0.943, 1.828, -10.477], [6.362, 3.56, -8.884], [2.194, 3.654, -9.076], [0.075, 7.184, -8.984], [8.322, 0.162, -8.833], [-2.068, 6.047, -8.143], [4.177, 2.46, -8.113], [2.168, 5.948, -8.069], [0.288, 2.637, -7.904], [2.085, 6.019, -5.5], [4.17, 2.408, -5.5], [-2.085, 6.019, -5.5], [0.0, 2.408, -5.5], [0.0, 0.0, -4.666], [-2.085, 3.612, -4.666], [4.17, 0.0, -4.666], [2.085, 3.612, -4.666], [0.0, 0.0, -2.112], [-2.085, 3.612, -2.112], [4.17, 0.0, -2.112], [2.085, 3.612, -2.112], [2.085, 6.019, -1.277], [4.17, 2.408, -1.277], [-2.085, 6.019, -1.277], [0.0, 2.408, -1.277], [2.085, 6.019, 1.277], [4.17, 2.408, 1.277], [-2.085, 6.019, 1.277], [0.0, 2.408, 1.277], [0.0, 0.0, 2.112], [-2.085, 3.612, 2.112], [4.17, 0.0, 2.112], [2.085, 3.612, 2.112], [0.0, 0.0, 4.666], [-2.085, 3.612, 4.666], [4.17, 0.0, 4.666], [2.085, 3.612, 4.666], [2.085, 6.019, 5.5], [4.17, 2.408, 5.5], [-2.085, 6.019, 5.5], [0.0, 2.408, 5.5], [0.017, 2.355, 8.031], [2.123, 6.049, 8.031], [-2.138, 6.034, 8.034], [4.177, 2.403, 8.131], [2.055, 3.627, 8.809], [0.001, 7.172, 8.806], [-2.038, 3.631, 8.806], [4.167, 7.222, 9.113], [1.283, 1.374, 11.309], [4.727, 5.421, 11.318], [6.517, 0.419, 11.302], [-0.56, 6.608, 11.318], [-1.27, 3.429, 11.315], [1.835, 4.403, 11.311], [-1.792, 5.151, 13.053], [0.606, 3.092, 13.047], [4.166, 7.229, 13.061], [1.205, 6.216, 13.049], [2.972, 1.011, 13.099], [3.552, 4.138, 13.098], [5.977, 2.066, 13.102], [-0.001, 4.815, 14.392], [-2.362, 6.904, 14.4], [-0.626, 1.726, 14.395], [2.998, 5.814, 14.387], [4.762, 0.674, 14.432], [5.365, 3.798, 14.422], [2.372, 2.751, 14.416], [4.168, 2.41, 15.719], [-0.601, 6.532, 15.719], [1.782, 4.478, 15.717], [-1.183, 3.436, 15.725], [4.781, 5.515, 15.729], [1.171, 1.388, 15.725], [6.558, 0.326, 15.716], [0.585, 3.1, 17.101], [3.568, 4.132, 17.085], [1.193, 6.199, 17.1], [2.973, 1.037, 17.083], [-1.794, 5.162, 17.1], [4.162, 7.225, 17.106], [5.946, 2.062, 17.092], [2.977, 5.833, 18.481], [-2.394, 6.888, 18.481], [-0.615, 1.721, 18.483], [5.353, 3.79, 18.471], [4.753, 0.693, 18.474], [2.367, 2.751, 18.47], [-0.016, 4.825, 18.47], [1.772, 4.483, 19.809], [4.753, 5.508, 19.818], [6.544, 0.348, 19.802], [4.156, 2.414, 19.801], [-0.597, 6.537, 19.816], [1.168, 1.388, 19.816], [-1.2, 3.444, 19.815], [4.165, 7.23, 21.144], [2.963, 1.036, 21.13], [0.598, 3.108, 21.145], [-1.798, 5.168, 21.133], [5.937, 2.066, 21.158], [3.559, 4.132, 21.131], [1.183, 6.208, 21.143], [2.984, 5.877, 22.502], [-2.41, 6.877, 22.538], [-0.612, 1.726, 22.516], [5.364, 3.783, 22.513], [4.74, 0.705, 22.534], [2.336, 2.757, 22.503], [-0.024, 4.818, 22.511]]}}], "notes_on_the_results": {"notes": ["in cells 1 and 2 the two interfaces together are rich in the semiconductor's anions, as the search could choose among a face's endings and add atoms; a real contact with fewer to draw on could have another barrier", "the search could add or remove atoms at the chemical potentials given, as if from a reservoir, and the interface energy includes what that gained; had the two crystals been their only source, with pure elements left over, the same cells would give 2.58 J/m², or less if those elements reacted in turn", "the calculated gap is 0.2 to 0.4 eV narrower than the measured one"]}, "run_times": ["structure search with the learned potential PET-MAD, 2 runs (136 to 235 atoms): 502 to 882 s each on 16 vCPUs (Intel Xeon).", "r²SCAN relaxation in our DFT code, 2 runs (136 to 235 atoms): 180 to 787 s each on 16 vCPUs (AMD EPYC).", "r²SCAN single point in our DFT code (235 atoms): 1,350 s on 60 vCPUs (AMD EPYC).", "r²SCAN single point in our DFT code (136 atoms): 203 s on 16 vCPUs (AMD EPYC)."]}